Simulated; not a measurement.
{"formula": "Ti6GaSn", "space_group": "Pm-3", "property": "a calculation that gave no result", "of": {"calculation": "magnetocrystalline anisotropy", "settings": {"functional": "r2SCAN", "self-consistent": false}}, "method": {"name": "magnetocrystalline anisotropy, for the crystal as relaxed in r²SCAN", "program": "dft"}, "notes": ["The remaining notes are on the crystal's structure and ground state.", "r²SCAN can give a metal moments that are too large, or that the real one lacks, and can choose the wrong order."], "caution": "The crystal's structure or ground state is in some doubt; see the notes after the results.", "structure": {"cell": {"a": 5.19}, "sites": [["Ti", "6f", 0.2439, 0, 0.5], ["Ga", "1a", 0, 0, 0], ["Sn", "1b", 0.5, 0.5, 0.5]], "relaxed_in": "r²SCAN", "starting_structure": "a calculated one from the Open Quantum Materials Database"}, "ground_state": {"method": "r²SCAN", "program": "dft", "energy_above_hull_meV_per_atom": 26, "magnetic_order": "ferromagnetic", "kind_of_order_is_decided_in_this_method": false}, "notes_on_the_results": {"notes": ["No orbital moments are given, since the spins' response to spin–orbit coupling could not be solved. By its cubic symmetry the crystal has no anisotropy of second order.", "The remaining notes are on the crystal's structure and ground state.", "The magnetic order is undecided, since the lowest states are too close to rank with confidence."]}, "run_times": {"this_calculation": ["r²SCAN single point with force-theorem magnetic anisotropy, stopped by an error (8 atoms, 250 k-points, spin-polarised): 15 s on 16 vCPUs (AMD EPYC)."]}}